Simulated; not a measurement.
{"step": "O–H → H on another O, sought towards the channel's middle, in a cell of charge +1", "site": "one of the stack's own O atoms", "place": "2.6 Å into the amorphous In₂O₃ from interface 2, amorphous In₂O₃ over amorphous HfO₂", "stack": "amorphous HfO₂ on amorphous In₂O₃", "series": ["a proton's hop in amorphous In₂O₃, towards the channel's middle, in a stack of amorphous HfO₂ on amorphous In₂O₃, by its depth at interface 2, amorphous In₂O₃ over amorphous HfO₂"], "model": "The clean cell has 250 atoms and is 11.0 × 11.0 Å in the plane. It repeats 14 Å of amorphous In₂O₃ and 12 Å of amorphous HfO₂, with no vacuum. The periodic stack has 14 Å of amorphous In₂O₃ and 12 Å of amorphous HfO₂, with two abrupt interfaces and no hydrogen. Both glasses were melted and quenched together, with walls to keep their cations from mixing, on the learned potential NEP89, and then annealed on the learned potential PET-MAD, while a restraint kept the layers from polarising along the normal. This one was chosen from 8 that r²SCAN relaxed, by their energies, gaps, built-in fields and odd coordinations. r²SCAN aged it by keeping whichever of 420 local disturbances lowered it without ordering the glass further, and relaxed its atoms and its period at a fixed area. It is one model of many possible local structures.", "method": "Plane-wave PAW DFT in our DFT code, with waves that fade out about a cutoff of 510 eV and end at 561, the one k-point (¼, ¼, ¼) and 0.01 eV of Gaussian smearing. A model of springs sketched routes for this step, with its possible partners and the sides from which they meet. A learned potential followed those, and proposed 2 routes. The meta-GGA r²SCAN took a single point at each one's top, and relaxed the ends of each, with all atoms free in a fixed lattice. It ran a climbing-image nudged elastic band of five inner images on 1 of them. The screened hybrid HSE06 then relaxed that route's ends and band again. The values in the double range-separated hybrid HISS are single points on HSE06's structures. A charge's periodic images are removed by this study's own solution of Komsa and Pasquarello's model for layered dielectrics. A band edge is the bulk's in the same functional, lined up by the potential in its layer. Every functional's start, top and end were solved with a search for lower electronic states. This is one step at one site of one model, and another mechanism can be lower. The energies have no vibrations, tunnelling or temperature.", "known_errors": "Against 10 measured activation energies of H₂'s reaction with dangling bonds and of the H's loss, with zero-point terms, HSE06 was 0.35 eV off on average (16% of their size). That missed our marks, but beat predicting no change between like cases. The others' mean misses were: HISS 0.36 eV (17%), r²SCAN 0.39 eV (18%). At the Si and Ge of a channel, its barriers counted from H₂ in the gas were on average 0.33 eV too low (21%), and its energies to free an H atom 0.48 eV too high (18%). Some of the measured barriers count from H₂ dissolved in the oxide, which could move that first error by 0.1 eV (6%) either way. Those are all in Si, SiGe, SiC or SiO₂, and no other material's, passivant's or step's energy was checked. In 162 cases drawn at random, a wider search from another seed found a top over 0.1 eV lower in r²SCAN for 11, by up to 1.05 eV (65% of its barrier). In 124 cases, VASP's r²SCAN barrier on the same structures differed by 0.01 eV on average (0.9%).", "notes": ["In HSE06 the program warned that an end may lie above its minimum, which would make the barrier from it too low.", "In HSE06 an atom over 5 Å away moves by over 0.4 Å between the ends, so the energies may include a change in the stack itself.", "The two paths differ in whether In13–O90, In14–O54, In2–O216 and In13–O174 change, so some of the functionals' spread may come from that.", "HSE06's end relaxed to another structure than r²SCAN's, with an atom over 0.7 Å away, so their reaction energies and the barriers from there can't be compared."], "conventions": "The reaction energy is the end's less the start's. Each is this route's own local minimum, with the reactants or the products side by side, and their lowest form can lie well under it. Atoms keep their numbers in the clean stack, but for added ones and the site's own H, which follow those, and z runs across the layers. Each near atom is given in one periodic image, so a bond may cross the cell's edge. An IAO charge is an atom's charge in our DFT code's intrinsic atomic orbitals. This thin cell's gap is wider than the bulk's, so it can hold a carrier on atoms that it would leave in a thick layer.", "bonds_in_HSE06": {"broken": ["In13–O90", "In37–O54", "O53–H251"], "formed": ["In2–O216", "In13–O174", "In37–O53", "O54–H251"]}, "barrier_eV": {"HSE06": 0.09, "HISS": 0.08, "r²SCAN": 0.11}, "reverse_barrier_eV": {"HSE06": 0.7, "HISS": 0.77, "r²SCAN": 0.17}, "reaction_energy_eV": {"HSE06": -0.61, "HISS": -0.69, "r²SCAN": -0.06}, "agreement_of_the_functionals": "The hybrids' path and the others' join different structures, so their values can't be compared.", "paths": {"HSE06": {"distance_along_it_angstrom": [0.0, 0.72, 1.62, 2.49, 3.31, 4.25, 5.04], "uncorrected_energy_eV": [0.0, -0.03, 0.09, -0.08, -0.12, -0.47, -0.61], "lengths_angstrom": {"In2–O216": [2.97, 2.96, 3.0, 2.94, 3.09, 2.89, 2.46], "In13–O90": [2.27, 2.87, 2.83, 2.85, 2.85, 2.86, 2.91], "In13–O174": [2.79, 2.23, 2.24, 2.24, 2.24, 2.24, 2.22], "In37–O53": [3.02, 3.0, 2.72, 2.36, 2.21, 2.17, 2.15], "In37–O54": [2.25, 2.25, 2.29, 2.51, 2.96, 2.9, 2.69], "O53–H251": [0.97, 0.98, 1.17, 1.53, 1.68, 2.55, 2.89], "O54–H251": [1.7, 1.68, 1.2, 0.99, 0.96, 0.98, 1.01]}}, "r²SCAN": {"distance_along_it_angstrom": [0.0, 0.44, 0.78, 1.19, 1.64, 2.18, 2.63], "uncorrected_energy_eV": [0.0, 0.01, 0.04, 0.11, 0.02, -0.04, -0.06], "lengths_angstrom": {"In14–O54": [2.35, 2.46, 2.57, 2.66, 2.78, 2.83, 2.86], "In37–O53": [3.04, 2.97, 2.88, 2.74, 2.6, 2.36, 2.25], "In37–O54": [2.24, 2.25, 2.26, 2.29, 2.36, 2.49, 2.61], "O53–H251": [0.97, 0.99, 1.02, 1.18, 1.46, 1.53, 1.6], "O54–H251": [1.77, 1.6, 1.49, 1.21, 1.02, 0.99, 0.98]}}}, "hydrogen's_vibrations_in_r²SCAN": {"moving_atoms_with_all_others_held": ["H251"], "harmonic_modes_per_cm": {"start": [675, 996, 3398], "top": ["472i", 1121, 1683], "end": [767, 1224, 3104]}, "zero_point_energy_to_add_eV": {"barrier": {"H": -0.14, "D": -0.099}, "reverse_barrier": {"H": -0.142, "D": -0.1}, "reaction_energy": {"H": 0.002, "D": 0.001}}}, "rates": {"about": "Estimates as (kT/h) exp(−barrier/kT), with any zero-point term above, and with no entropy or tunnelling. They are for atoms that already lie as at that end, so the supply of a reactant isn't in them. A barrier under 0.15 eV has none, nor has a path with no top between its ends, or an end that is held or that lies over a dip. The isotope ratio is from the harmonic partition functions of the modes above. An error of 0.1 eV is a factor of 18 at 125 °C, and of 6 at 400 °C.", "reverse at 125 °C": {"log10_per_second": {"HSE06": 5.9, "HISS": 5.0}, "rate_over_that_with_D_for_every_moving_H": 3.6}, "reverse at 400 °C": {"log10_per_second": {"HSE06": 9.0, "HISS": 8.4}, "rate_over_that_with_D_for_every_moving_H": 2.3}}, "electrons_in_HSE06": {"gap of amorphous In₂O₃, eV": 2.04, "start": {"iao_charges": {"H251": 0.35, "O53": -0.73, "O54": -0.83}}, "top": {"iao_charges": {"H251": 0.34, "O53": -0.8, "O54": -0.81}}, "end": {"iao_charges": {"H251": 0.35, "O53": -0.82, "O54": -0.77}}}, "ends_in_HSE06": {"start": [{"atom": "H251", "bonds_angstrom": {"O53": 0.975}}, {"atom": "O53", "bonds_angstrom": {"H251": 0.975, "In14": 2.143, "In25": 2.207, "In9": 2.211}, "bond_angles_degrees": [80.4, 104.2, 106.4, 106.6, 111.7, 143.1]}, {"atom": "O54", "bonds_angstrom": {"In2": 2.202, "In37": 2.248, "In22": 2.261, "In14": 2.363}, "bond_angles_degrees": [92.7, 95.8, 101.8, 110.8, 123.7, 127.9]}], "end": [{"atom": "H251", "bonds_angstrom": {"O54": 1.007}}, {"atom": "O53", "bonds_angstrom": {"In14": 2.113, "In37": 2.15, "In25": 2.159, "In9": 2.273}, "bond_angles_degrees": [97.2, 101.1, 102.4, 102.9, 122.8, 124.6]}, {"atom": "O54", "bonds_angstrom": {"H251": 1.007, "In22": 2.115, "In2": 2.207, "In14": 2.372}, "bond_angles_degrees": [94.4, 101.0, 102.0, 105.4, 120.8, 128.3]}]}, "near_atoms_in_HSE06_angstrom": {"start": {"H251": [-0.62, 0.21, -0.19], "O53": [-1.04, 0.3, -1.06], "O54": [0.86, -0.1, 0.59], "In14": [0.97, 0.88, -1.56], "In37": [-0.8, -1.36, 1.45], "In2": [1.13, 1.42, 2.16], "In25": [-1.38, -1.67, -2.01], "O216": [1.1, 2.69, -0.52], "O223": [-0.34, 0.14, 2.95], "O71": [-2.62, -0.11, 1.21], "O77": [0.61, -1.18, -2.66], "O82": [2.78, -0.17, -1.48], "O80": [-1.38, -2.73, -0.17], "In9": [-3.07, 1.09, -0.71], "In22": [3.02, -0.75, 0.52], "O240": [0.82, -2.77, 1.6], "O211": [-1.8, 2.75, -1.26], "O122": [3.12, 1.24, 1.28], "O63": [-3.34, -0.76, -1.75], "O215": [0.78, 1.48, -3.56], "O192": [-1.64, -0.93, -4.04], "O69": [3.49, -1.62, 2.33], "In49": [1.84, -2.59, 3.36], "O90": [4.83, -0.5, 9.35], "In13": [3.35, -2.11, 9.96], "O174": [1.6, -3.81, 11.32]}, "top, those over 0.1 Å from the start": {"H251": [0.0, 0.0, 0.0], "O53": [-0.84, 0.14, -0.81], "O54": [0.93, -0.19, 0.74], "In14": [0.93, 0.95, -1.66], "In37": [-0.89, -1.4, 1.44], "O223": [-0.44, 0.17, 2.93], "O71": [-2.7, -0.16, 1.25], "In9": [-2.92, 1.04, -0.67], "O240": [0.72, -2.82, 1.64], "O211": [-1.66, 2.64, -1.32], "O90": [4.94, -0.38, 9.4], "In13": [3.07, -2.3, 10.31]}, "end, those over 0.1 Å from the start": {"H251": [1.1, -1.23, 1.05], "O53": [-0.98, -0.11, -0.61], "O54": [1.32, -0.3, 0.73], "In14": [0.83, 0.7, -1.36], "In37": [-1.15, -1.24, 1.21], "O216": [1.13, 2.42, -0.15], "O223": [-0.46, 0.23, 2.69], "O71": [-2.94, -0.04, 1.27], "O80": [-1.56, -2.94, -0.17], "In9": [-2.95, 1.01, -0.68], "In22": [3.39, -0.69, 0.51], "O240": [0.67, -2.55, 1.54], "O211": [-1.52, 2.48, -1.25], "O122": [3.33, 1.28, 1.38], "O215": [0.76, 1.48, -3.4], "O90": [4.97, -0.35, 9.39], "In13": [3.03, -2.31, 10.33]}}, "other_routes_in_r²SCAN": ["Its start relaxed to the end's bonds, or most of the way."], "run_times": ["r²SCAN relaxation in our DFT code (250 atoms): 114 s on 16 vCPUs (AMD EPYC).", "r²SCAN single point with a search for lower states in our DFT code, 4 runs (250 to 251 atoms): 160 to 220 s each on 32 vCPUs (AMD EPYC, Intel Xeon).", "sketches of the reaction's routes from a model of springs: 5 s on 2 vCPUs (AMD EPYC).", "searches for saddles and their ends with a learned potential, and not DFT (251 atoms): 18 s on one shared H100.", "r²SCAN single point in our DFT code, 2 runs (251 atoms): 59 to 72 s each on 16 vCPUs (AMD EPYC).", "r²SCAN relaxation of a reaction's end in our DFT code, 4 runs (251 atoms): 139 to 545 s each on 16 vCPUs (AMD EPYC).", "r²SCAN elastic band in our DFT code (251 atoms): 421 s on 32 vCPUs (AMD EPYC).", "HSE06 relaxation in our DFT code (250 atoms): 29 s on one H200.", "HSE06 single point with a search for lower states in our DFT code, 3 runs (250 to 251 atoms): 55 to 62 s each on one H200.", "HSE06 relaxation of a reaction's end in our DFT code, 2 runs (251 atoms): 29 to 37 s each on one H200.", "HSE06 elastic band in our DFT code (251 atoms): 127 s on one H100.", "HSE06 single point with a search for lower states in our DFT code (251 atoms): 63 s on one H100.", "HISS single point with a search for lower states in our DFT code, 4 runs (250 to 251 atoms): 79 to 94 s each on one H200.", "r²SCAN displacements of hydrogen in our DFT code, 3 runs (251 atoms): 212 to 489 s each on 16 vCPUs (AMD EPYC, Intel Xeon)."]}